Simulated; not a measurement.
{"formula": "K3Na2TlBr6", "space_group": "C2/m", "property": "orbital make-up of the electronic states", "method": {"name": "r²SCAN+rVV10, with Löwdin's projections of the states", "program": "our DFT code", "known_error": "In our tests on 61 crystals, our DFT code and VASP agreed within 0.05 eV on a centre and 1 point on a share nine times in ten, but another choice of orbitals often changes a share by 10 to 60% of itself, and typically moves a centre by 0.1 eV, or by 0.3 for an early metal's d and 0.7 for a metal's p."}, "notes": ["Our DFT code projects the states on free atoms' orbitals, made orthogonal by Löwdin's method, and our own script averages over energy, so counts and shares are approximate.", "A shell's centre is the mean energy of the middle 80% of its filled states, over all its element's atoms, and its marks are the means around their 10% and 90% points. Its count includes its share of the bonds, so a formally empty shell has one too.", "Energies are from the valence-band top, and states are counted down to −17 eV. A shell may have gaps between its marks, so its centre is a mean and needn't be a level. Weight in a distant band can pull a mark far out, and the centre too.", "The shares of the highest filled and the lowest empty state are means over any states that are degenerate with them. Those within 0.3 eV can differ, since a flatter band nearby can outweigh that state.", "The rest of the states lies in shells that aren't named, such as most elements' outer s, or in no orbital, as between the atoms. Most metals' empty p shells aren't projected on, so their neighbours' counts and shares take in part of that weight.", "These states are calculated without spin–orbit coupling, which would split Br 4p and Tl 6p.", "The remaining notes are on the crystal's structure and ground state.", "Without spin–orbit coupling, the gap in r²SCAN+rVV10 of a halide of Tl or Pb is typically about 10% too narrow.", "With spin–orbit coupling a gap in r²SCAN+rVV10 is usually too narrow, so it needn't be nearer the real one than the gap without."], "values": {"filled_shells": {"K 3p": {"electrons_per_atom": 6.0, "centre_eV": -12.4, "lower_mark_eV": -12.6, "upper_mark_eV": -12.2}, "Tl 6s": {"electrons_per_atom": 1.9, "centre_eV": -3.28, "lower_mark_eV": -4.5, "upper_mark_eV": -0.1}, "Tl 6p": {"electrons_per_atom": 0.9, "centre_eV": null, "lower_mark_eV": null, "upper_mark_eV": -1.6}, "Br 4p": {"electrons_per_atom": 5.7, "centre_eV": -1.52, "lower_mark_eV": -2.2, "upper_mark_eV": -1.0}}, "shares_within_0.3_eV_of_the_valence_band_top_percent": {"Br 4p": 68, "Tl 6s": 30, "the rest": 3}, "shares_within_0.3_eV_of_the_conduction_band_bottom_percent": {"Tl 6p": 59, "Br 4p": 9, "the rest": 32}, "shares_of_the_highest_filled_state_percent": {"Br 4p": 71, "Tl 6s": 27, "the rest": 2}, "shares_of_the_lowest_empty_state_percent": {"Tl 6p": 57, "Br 4p": 8, "the rest": 36}}, "structure": {"cell": {"a": 19.481, "b": 4.481, "c": 9.043, "beta": 102.61}, "sites": [["K", "2a", 0, 0, 0], ["K", "4i", 0.3381, 0, 0.6651], ["Na", "4i", 0.3287, 0, 0.1581], ["Tl", "2c", 0, 0, 0.5], ["Br", "4i", 0.1705, 0, 0.6075], ["Br", "4i", 0.1717, 0, 0.0728], ["Br", "4i", 0.4888, 0, 0.2383]], "relaxed_in": "r²SCAN+rVV10", "starting_structure": "a calculated one from the Alexandria database"}, "ground_state": {"method": "r²SCAN+rVV10", "program": "our DFT code", "energy_above_hull_meV_per_atom": 26, "magnetic_order": "none"}, "notes_on_the_results": {"notes": ["Part of Tl 6p lies far down, among the s bands, which pull its lower mark down to −13.9 eV, and can pull its centre too, which comes out at −3.92 eV, so neither is given as a value.", "The highest energy at which K 3p holds most of the states is −12.09 eV, and the next band begins 2.25 eV above that."]}, "run_times": {"this_property": ["Our DFT code, r²SCAN+rVV10 single point with density of states (12 atoms, 108 k-points, 1,183-point k-mesh for the density of states): 46 s on 16 vCPUs (Intel Xeon)."]}}